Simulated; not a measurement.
{"formula": "Li2NpZr2S6", "space_group": "C2/m", "property": "orbital make-up of the electronic states", "method": {"name": "r²SCAN, with Löwdin's projections of the states", "program": "our DFT code", "known_error": "In our tests on 61 crystals, our DFT code and VASP agreed within 0.05 eV on a centre and 1 point on a share nine times in ten, but another choice of orbitals often changes a share by 10 to 60% of itself, and typically moves a centre by 0.1 eV, or by 0.3 for an early metal's d and 0.7 for a metal's p."}, "notes": ["Our DFT code projects the states on free atoms' orbitals, made orthogonal by Löwdin's method, and our own script averages over energy, so counts and shares are approximate.", "A shell's centre is the mean energy of the middle 80% of its filled states, over all its element's atoms, and its marks are the means around their 10% and 90% points. Its count includes its share of the bonds, so a formally empty shell has one too.", "Energies are from the Fermi level, and states are counted down to −12 eV, or −17 for Np 6d, Zr 4d and S 3p. A shell may have gaps between its marks, so its centre is a mean and needn't be a level. Weight in a distant band can pull a mark far out, and the centre too.", "In reality the 5f states of Np are much changed by spin–orbit coupling and by correlation, which are left out, so their figures are only a rough guide.", "Densities of states are of both spins, and are converged to about 5%, except beside narrow peaks and in dips. Those at the Fermi level are averaged over about 0.1 eV, so beside a steep edge they take in its tail.", "The rest of the states lies in shells that aren't named, such as most elements' outer s, or in no orbital, as between the atoms. Most metals' empty p shells aren't projected on, so their neighbours' counts and shares take in part of that weight.", "The d shell of Np is wide enough to take in part of the neighbours' states, so its weight in the filled states and at the Fermi level can be too high.", "The remaining notes are on the crystal's structure and ground state.", "A partly filled 5f shell has several states in r²SCAN, and a calculation can end in one that is up to 0.1 eV per atom above the lowest, with another gap and another ranking of the magnetic orders. In our tests, r²SCAN's volumes for metals with moments on uranium, plutonium or americium ran from 6% too small to 15% too large.", "The ground state's moments on neptunium are the spins alone, without the orbital moments that spin–orbit coupling brings. The real moments on neptunium, and their order, may be quite different, and in many such metals they vanish.", "r²SCAN can give a metal moments that are too large, or that the real one lacks, and can choose the wrong order."], "caution": "The crystal's structure or ground state is in some doubt; see the notes after the results.", "structure": {"cell": {"a": 6.507, "b": 11.396, "c": 6.544, "beta": 109.6}, "sites": [["Li", "4g", 0, 0.168, 0], ["Np", "2c", 0, 0, 0.5], ["Zr", "4h", 0, 0.3354, 0.5], ["S", "4i", 0.2675, 0, 0.2526], ["S", "8j", 0.2456, 0.322, 0.2567]], "relaxed_in": "r²SCAN", "starting_structure": "a calculated one from the Alexandria database"}, "values": {"filled_shells": {"Np 6d": {"electrons_per_atom": 2.2, "centre_eV": null, "lower_mark_eV": null, "upper_mark_eV": -2.1}, "Np 5f": {"electrons_per_atom": 4.1, "centre_eV": -1.38, "lower_mark_eV": -3.3, "upper_mark_eV": -1.1}, "Zr 4d": {"electrons_per_atom": 2.7, "centre_eV": null, "lower_mark_eV": null, "upper_mark_eV": -0.7}, "S 3p": {"electrons_per_atom": 4.7, "centre_eV": -4.14, "lower_mark_eV": -5.6, "upper_mark_eV": -2.9}}, "states_at_the_fermi_level_per_eV_per_atom": 0.34, "mean_states_per_eV_per_atom_in_ranges_from_the_fermi_level": {"−1.5 to 0 eV": 0.3, "−0.3 to 0 eV": 0.25, "0 to 0.3 eV": 0.43, "0 to 1.5 eV": 0.78}, "shares_at_the_fermi_level_percent": {"Zr 4d": 59, "S 3p": 15, "Np 6d": 14, "Np 5f": 4, "the rest": 7}, "states_at_the_fermi_level_per_eV_per_atom_of_its_element": {"Np 6d": 0.53, "Np 5f": 0.15, "Zr 4d": 1.09, "S 3p": 0.095}}, "ground_state": {"method": "r²SCAN", "program": "our DFT code", "energy_above_hull_meV_per_atom": 58, "magnetic_order": "antiferromagnetic"}, "notes_on_the_results": {"notes": ["Part of Np 6d lies far down, among the s bands, which pull its lower mark down to −14.0 eV, and can pull its centre too, which comes out at −5.82 eV, so neither is given as a value.", "Part of Zr 4d lies far down, among the s bands, which pull its lower mark down to −10.5 eV, and can pull its centre too, which comes out at −4.45 eV, so neither is given as a value.", "Within 1.5 eV of the Fermi level the density of states, per eV and atom and averaged over about 0.1 eV, is highest (1.42) at +0.85 eV. Unaveraged, it is under 0.002, as in a gap or a very light band, from about −0.93 to −0.53 eV.", "The remaining notes are on the crystal's structure and ground state.", "The ground state's Fermi level lies about 0.5 eV above a gap of about 0.4 eV, with 2 electrons between them for every 22 atoms. DFT can miss strong correlation in the 5f bands of neptunium, so the real states at the Fermi level may be quite different."]}, "run_times": {"this_property": ["Our DFT code, r²SCAN single point with density of states (22 atoms, 150 k-points, 640-point k-mesh for the density of states, spin-polarised): 4.0 min on 16 vCPUs (Intel Xeon)."]}}